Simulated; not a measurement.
{"formula": "Cd2TeSe", "space_group": "P3m1", "property": "surface energy and band edges", "of": {"face": "(1 1 -2 0)", "termination": "Cd2TeSe, with Cd2TeSe at 2.23 Å beneath it as cut"}, "method": {"name": "r²SCAN+rVV10 on a slab, with HSE06 for the band edges that are marked so", "program": "dft", "known_error": "In our tests on ten faces, ionisation energies were on average 0.4 eV off in HSE06 and 0.8 in r²SCAN, and up to 1.1 and 1.7 too low (MgO), and seven faces' affinities 0.3 and 0.4 eV off on average, and up to 0.9 and 1.2; the surface energy is untested."}, "notes": ["The cut breaks 3.5 Cd–Se (2.69 Å) and 3.5 Cd–Te (2.78 Å) bonds per nm², for the two new faces together.", "The slab is bare and stoichiometric. A learned potential (PET-OMat) chose its cut and starting positions, from which r²SCAN+rVV10 relaxed it, with its middle held. A reconstruction may have been missed.", "The remaining notes are on the crystal's structure and ground state.", "Without spin–orbit coupling, a narrow gap in r²SCAN+rVV10 of a compound of Sb, Te, Hg or Tl can be too wide as well as too narrow.", "With spin–orbit coupling a gap in r²SCAN+rVV10 is usually too narrow, so it needn't be nearer the real one than the gap without."], "caution": "The crystal's structure or ground state is in some doubt; see the notes after the results.", "values": {"surface_energy_J_per_m2": 0.34, "ionisation_energy_eV": 5.46, "electron_affinity_eV": 4.81, "ionisation_energy_hse06_eV": 5.69, "electron_affinity_hse06_eV": 4.62, "gap_at_face_eV": 0.64, "tensile_surface_stress_averaged_over_directions_N_per_m": 0.3, "outer_atoms_move_out_from_slab_middle_A": {"Cd": {"least": -0.71, "greatest": -0.48}, "Te": 0.43, "Se": -0.09}}, "structure": {"cell": {"a": 4.459, "c": 7.303}, "sites": [["Cd", "1a", 0, 0, 0], ["Cd", "1b", "1/3", "2/3", 0.4678], ["Te", "1a", 0, 0, 0.613], ["Se", "1b", "1/3", "2/3", 0.1059]], "relaxed_in": "r²SCAN+rVV10", "starting_structure": "a calculated one from the Materials Project", "slab": {"atoms": 40, "thickness_A": 22.3, "surface_cell": {"a": 7.3, "b": 7.72, "gamma": 90.0}}}, "ground_state": {"method": "r²SCAN+rVV10", "program": "dft", "energy_above_hull_meV_per_atom": 21, "magnetic_order": "none"}, "notes_on_the_results": {"notes": ["The values leave out spin–orbit coupling, which takes the crystal's gap from 0.64 to 0.39 eV, and can move both band edges.", "The remaining notes are on the crystal's structure and ground state.", "Another structure of this formula, one from the Materials Project in space group P-4m2, lies 6 meV per atom below the crystal."]}, "run_times": {"this_property": ["The learned potential PET-OMat, first guess at the structure, which DFT may not use (4 atoms): 10 s on 4 vCPUs (AMD EPYC).", "The learned potential PET-OMat, screening and relaxations of candidate slabs, 3 runs (at most 128 atoms): from 39 s (1 face) to 2.8 min (12 faces) on 16 vCPUs (AMD EPYC), summing to 4.3 min.", "r²SCAN+rVV10 relaxation in a fixed cell, 8 runs (cell with vacuum): from 31 s (16 atoms, 20 k-points, 5 steps) to 6.9 min (64 atoms, 9 k-points, 12 steps) on 16 vCPUs (AMD EPYC), summing to 19 min.", "r²SCAN+rVV10 single point, 17 runs: from 14 s (16 atoms, 28 k-points, cell with vacuum) to 7.1 min (64 atoms, 42 k-points, cell with vacuum) on 16 vCPUs (AMD EPYC), summing to 30 min.", "r²SCAN+rVV10 single point, 4 runs: from 15 s (4 atoms, 256 k-points) to 34 s (8 atoms, 156 k-points) on 4 vCPUs (AMD EPYC), summing to 98 s.", "r²SCAN+rVV10 single point with band energies, 4 runs (cell with vacuum): from 77 s (24 atoms, 28 k-points, bands at 26 k-points) to 4.5 min (64 atoms, 12 k-points, bands at 14 k-points) on 16 vCPUs (AMD EPYC), summing to 12 min.", "r²SCAN+rVV10 single point with band energies, 2 runs (4 atoms, bands at 1 k-point): 7 s (144 k-points) and 8 s (196 k-points) on 4 vCPUs (AMD EPYC).", "HSE06 single point (4 atoms, 144 k-points): 11 s on 16 vCPUs (AMD EPYC).", "HSE06 single point, 2 runs (cell with vacuum): 5.3 min (16 atoms, 12 k-points) and 20 min (28 atoms, 9 k-points) on 16 vCPUs (AMD EPYC).", "HSE06 single point, 2 runs (48 atoms, 4 k-points, cell with vacuum): 38 min each on 32 vCPUs (AMD EPYC).", "Together these used 65 vCPU-hours.", "These runs were for 4 cuts of its faces together."]}}